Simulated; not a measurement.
{"formula": "Cu6SnWS8", "space_group": "F-43m", "property": "Seebeck coefficient against doping and temperature", "of": {"carriers": "holes"}, "method": {"name": "Boltzmann equation at a constant relaxation time, on r²SCAN's bands with spin–orbit coupling", "program": "The DFT code and BoltzTraP2 26.3.1", "known_error": "In our tests on 18 doped crystals with gaps under 1 eV in r²SCAN, it missed 76 measured coefficients by 24 μV/K in the median, and nine in ten by under 100."}, "notes": ["BoltzTraP2 interpolated the bands from 44 k-points that symmetry leaves distinct, and misses further points near the edges by about 2 meV.", "Each mass is that of one parabolic band with as many holes and the same conductivity or Seebeck coefficient. Those are of the holes alone, and count the undoped crystal's own among them.", "While one sign of carrier conducts, the coefficient depends on how the relaxation time changes with energy, and not on its length. The second set of values has scattering in proportion to the density of states, which in doped crystals missed measurements by more, nearly always falling short, and sometimes had the wrong sign.", "Doping only moves the Fermi level in the static crystal's bands, which is crude at 10²¹ per cm³. Phonon drag and polarons are left out, and whether the crystal can be so doped or so heated isn't calculated.", "The remaining notes are on the crystal's structure and ground state.", "r²SCAN puts Cu's and Ag's filled d levels too high, so such a compound's gap is typically 0.6 to 1.1 eV too narrow, and can close."], "caution": "Some of these results are doubtful; see the notes after them.", "values": {"net_doping_per_cm3": [1e+18, 1e+19, 1e+20, 1e+21], "seebeck_coefficient_microvolt_per_K": {"300 K": [623, 426, 240, 86], "600 K": [712, 524, 328, 147], "900 K": [66, 535, 376, 186]}, "seebeck_coefficient_with_scattering_by_density_of_states_microvolt_per_K": {"300 K": [511, 319, 163, 51], "600 K": [370, 445, 259, 96], "900 K": [-432, -63, 301, 133]}, "conductivity_over_relaxation_time_1e18_per_ohm_m_s": {"300 K": [0.021, 0.21, 2.1, 22], "600 K": [0.021, 0.21, 2.1, 21], "900 K": [0.07, 0.21, 2.0, 19]}, "undoped_seebeck_coefficient_microvolt_per_K": {"600 K": -376, "900 K": -160}, "undoped_seebeck_coefficient_with_scattering_by_density_of_states_microvolt_per_K": {"600 K": -612, "900 K": -410}, "undoped_conductivity_over_relaxation_time_1e18_per_ohm_m_s": {"600 K": 0.0043, "900 K": 0.078}, "undoped_carriers_of_each_sign_per_cm3": {"600 K": 3.7e+16, "900 K": 1.1e+18}, "fermi_level_below_the_valence_band_top_eV": {"300 K": [-0.1, -0.04, 0.02, 0.14], "600 K": [-0.28, -0.16, -0.04, 0.12], "900 K": [-0.44, -0.31, -0.12, 0.09]}, "conductivity_mass_in_electron_masses": {"300 K": [1.4, 1.4, 1.3, 1.3], "600 K": [1.3, 1.3, 1.3, 1.4], "900 K": [1.4, 1.4, 1.4, 1.5]}, "seebeck_mass_in_electron_masses": {"300 K": [2.7, 2.8, 2.9, 3.0], "600 K": [2.9, 2.9, 3.0, 3.0], "900 K": [2.9, 2.9, 2.9, 2.8]}, "highest_power_factor_over_relaxation_time_1e10_W_per_m_K2_s": {"300 K": 17, "600 K": 45, "900 K": 66}, "doping_at_that_power_factor_per_cm3": {"300 K": 5e+20, "600 K": 1e+21, "900 K": 1e+21}, "seebeck_coefficient_at_that_power_factor_microvolt_per_K": {"300 K": 125, "600 K": 147, "900 K": 186}, "gap_of_these_bands_eV": 0.74}, "structure": {"cell": {"a": 10.808}, "sites": [["Cu", "24f", 0.2515, 0, 0], ["Sn", "4c", 0.25, 0.25, 0.25], ["W", "4a", 0, 0, 0], ["S", "16e", 0.3803, 0.3803, 0.3803], ["S", "16e", 0.8795, 0.8795, 0.8795]], "relaxed_in": "r²SCAN", "starting_structure": "a calculated one from the Materials Cloud three-dimensional crystals database, as copied in the data set Massive Atomic Diversity"}, "ground_state": {"method": "r²SCAN", "program": "dft", "energy_above_hull_meV_per_atom": 0, "magnetic_order": "none"}, "notes_on_the_results": {"notes": ["The undoped crystal's own electrons and holes change the coefficient by 10 μV/K or more up to 10¹⁸ per cm³ at 600 K and up to 10¹⁹ at 900 K, and the second set's often at heavier doping and lower temperature too. Those values hang on the gap, and on giving electrons and holes the same relaxation time. r²SCAN usually makes a gap too narrow. HSE06 gives these bands a gap of 1.60 eV.", "The bands have a gap of 0.74 eV, against a gap of 0.77 eV without spin–orbit coupling.", "Within 0.3 eV of their top, the valence bands have maxima at Γ (one valley), at Γ (one valley, shared by 2 bands, 0.05 eV lower) and at Γ (one valley, 0.25 eV lower).", "The undoped values hang on the gap, and the coefficient above all on the assumption that electrons and holes have the same relaxation time. At 600 K they hold only for a perfect crystal, since a real one's defects can outnumber so few carriers. At 300 K the gap is too wide for the sums to give them.", "The highest power factor is sought among the dopings of 10¹⁷ to 10²¹ per cm³ that give the coefficient the carriers' own sign, and leave the Fermi level within 0.5 eV of the gap. At 600 and 900 K it is still rising at one of those limits.", "The remaining notes are on the crystal's structure and ground state.", "Learned potentials relaxed some other structures of this formula and put them higher, and DFT didn't calculate them, so one may still be lower."]}, "run_times": {"this_property": ["r²SCAN+SOC single point with band energies, 3 runs (16 atoms, 4×4×4 k-mesh): from 16 s (bands at 10 k-points) to 82 s (bands at 50 k-points) on 16 vCPUs (AMD EPYC), summing to 2.2 min.", "BoltzTraP2, band interpolation and Boltzmann transport (16 atoms, 26 bands, 44 irreducible k-points): 8 s on 4 vCPUs (AMD EPYC).", "BoltzTraP2, band interpolation and search for valleys (16 atoms, 26 bands, 44 irreducible k-points): 3 s on 4 vCPUs (AMD EPYC).", "Together these used 37 vCPU-minutes."]}}